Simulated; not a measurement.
{"formula": "Ba3La4O9", "space_group": "R3", "property": "electronic permittivity and Born charges", "method": {"name": "HSE06 perturbation theory, with the ions held, on the structure from r²SCAN", "program": "dft", "known_error": "In our tests of HSE06 on 19 crystals without moments, the electronic permittivity was typically 2% from the measured one, and at worst 35% too low."}, "notes": ["The indices and the reflectance, at normal incidence, hold well below the gap and above the vibrations, and the polarisability is by Clausius and Mossotti's relation. A single permittivity is a mean over directions, and the single index and the reflectance follow from the mean electronic permittivity. The principal indices are listed lowest first, and the birefringence is their spread.", "Tensors have x along a and y in the plane of a and b, and a Born tensor is that of the atom at its site's listed position, with a row for each direction of the field. An element's sites are numbered in the structure's order.", "The structure's stability wasn't tested in HSE06.", "The remaining notes are on the crystal's structure and ground state.", "The gap in r²SCAN is typically 20 to 30% too narrow, by our tests."], "values": {"electronic_permittivity": 3.71, "refractive_index": 1.92, "principal_refractive_indices": [1.919, 1.928, 1.928], "birefringence": 0.008, "reflectance_below_the_gap": 0.1, "electronic_polarisability_Å3_per_formula_unit": 35.8, "electronic_permittivity_tensor": [[3.72, 0, 0], [0, 3.72, 0], [0, 0, 3.68]], "born_charges_e": [{"site": "Ba1", "mean": 2.62, "tensor": [[2.75, 0.03, 0], [-0.03, 2.75, 0], [0, 0, 2.35]]}, {"site": "Ba2", "mean": 2.61, "tensor": [[2.83, -0.03, 0], [0.03, 2.83, 0], [0, 0, 2.18]]}, {"site": "Ba3", "mean": 2.66, "tensor": [[2.93, -0.02, 0], [0.02, 2.93, 0], [0, 0, 2.11]]}, {"site": "La1", "mean": 4.12, "tensor": [[3.83, -0.14, 0], [0.14, 3.83, 0], [0, 0, 4.7]]}, {"site": "La2", "mean": 3.79, "tensor": [[3.63, -0.06, 0], [0.06, 3.63, 0], [0, 0, 4.11]]}, {"site": "La3", "mean": 3.75, "tensor": [[3.81, 0.07, 0], [-0.07, 3.81, 0], [0, 0, 3.63]]}, {"site": "La4", "mean": 4.09, "tensor": [[4.01, 0.16, 0], [-0.16, 4.01, 0], [0, 0, 4.27]]}, {"site": "O1", "mean": -2.62, "tensor": [[-2.91, -0.5, 0.39], [-0.5, -2.34, 0.63], [0.29, 0.61, -2.6]]}, {"site": "O2", "mean": -2.66, "tensor": [[-2.28, -0.02, -0.13], [-0.02, -3.14, -0.69], [-0.14, -0.77, -2.58]]}, {"site": "O3", "mean": -2.6, "tensor": [[-2.88, 0.5, -0.47], [0.5, -2.31, 0.53], [-0.39, 0.54, -2.6]]}]}, "structure": {"cell": {"a": 6.364, "c": 27.08}, "sites": [["Ba", "3a", 0, 0, 0], ["Ba", "3a", 0, 0, 0.1722], ["Ba", "3a", 0, 0, 0.5729], ["La", "3a", 0, 0, 0.305], ["La", "3a", 0, 0, 0.4324], ["La", "3a", 0, 0, 0.7401], ["La", "3a", 0, 0, 0.8691], ["O", "9b", 0.0183, 0.6154, 0.0333], ["O", "9b", 0.0732, 0.3376, 0.92], ["O", "9b", 0.0776, 0.7357, 0.4791]], "relaxed_in": "r²SCAN", "starting_structure": "a calculated one from the Alexandria database"}, "ground_state": {"method": "r²SCAN", "program": "dft", "energy_above_hull_meV_per_atom": 55, "magnetic_order": "none"}, "run_times": {"this_property": ["HSE06 single point (16 atoms, 16 k-points): 23 s on 16 vCPUs (AMD EPYC).", "HSE06 DFPT permittivity and Born charges with their ground state (16 atoms, 16 k-points): 5.4 min on 16 vCPUs (AMD EPYC).", "Together these used 92 vCPU-minutes."]}}